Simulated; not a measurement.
{"formula": "C8H14F3PS", "space_group": "P-1", "property": "relaxed structure and formation energy", "method": {"name": "r²SCAN+rVV10", "program": "dft", "known_error": "On molecular and organic crystals with hydrogen in our tests, none with a Hubbard U, it put 14 formation energies 0.1 eV per atom below their measured enthalpies, and made volumes 5% too small, on average. Its competing phases and elements may have used any of our builds. Put on one zero, their energies agreed within 0.13 meV per atom in nine of ten, but about one magnetic run in fifty ended in another state."}, "notes": ["The hull is built from a list of measured and predicted phases of these elements, in the same method. Most of those were relaxed by a learned potential and then loosely by DFT, which in a few left the potential's cell as it was.", "The formation energy leaves out zero-point energy, which matters with so much hydrogen.", "The cohesive energy is relative to free atoms, and not to free molecules.", "An organic compound can lie far above the hull and still keep, since its bonds change only over high barriers.", "The groups are judged by their atoms' distances, and leave out bonds to metals.", "A label such as C1 counts that element's sites, in the structure's order.", "Our list of phases has no other structure of this formula, so none was compared.", "In a crystal of molecules, the gap in r²SCAN+rVV10 was typically 35 to 45% narrower than by G₀W₀ in our tests."], "values": {"formation_energy_eV_per_atom": -0.366, "energy_above_hull_meV_per_atom": 196, "cohesive_energy_eV_per_atom": 4.2, "band_gap_eV": 4.37, "gap_is_direct": false, "least_direct_gap_eV": 4.41, "density_g_per_cm3": 1.48, "volume_Å3_per_atom": 9.58, "magnetic_order": "none", "covalent_groups_of_non_metals_per_formula_unit": {"C8H14F3PS": 1}, "dimensions_of_bonding": 0, "is_polar": false, "nearest_neighbours_Å": {"C–H": 1.09, "C–F": 1.31, "C–C": 1.33, "C–P": 1.81, "P–S": 1.95}, "neighbours": {"C1, C3, C4 and C7": "3 H at 1.09 Å and 1 C at 1.53 Å", "C2 and C5": "1 H at 1.10 Å, 2 C at 1.53 Å (C–C–C 112°) and 1 P at 1.83 Å", "C6": "1 C at 1.33 Å, 1 F at 1.36 Å (C–C–F 116°) and 1 P at 1.81 Å", "C8": "2 F at 1.31 Å and 1 C at 1.33 Å", "H1, H2, H3, H4, H5, H6, H7, H8, H9, H10, H11, H12, H13 and H14": "1 C at 1.09 to 1.10 Å", "P": "3 C (1 at 1.81 and 2 at 1.83 Å) and 1 S at 1.95 Å", "S": "1 P at 1.95 Å", "F1, F2 and F3": "1 C at 1.31 to 1.36 Å"}, "lowest_mixture_of_other_formulas": [{"formula": "CH4", "space_group": "I-43m", "share_of_atoms": 0.648, "formation_energy_eV_per_atom": -0.258, "structure_is_from": "the Materials Project"}, {"formula": "PSF3", "space_group": "P2_1/c", "share_of_atoms": 0.185, "formation_energy_eV_per_atom": -2.13, "structure_is_by_analogy": true}, {"formula": "C", "share_of_atoms": 0.167}], "energy_above_that_mixture_meV_per_atom": 196}, "structure": {"cell": {"a": 6.564, "b": 8.486, "c": 9.822, "alpha": 83.11, "beta": 72.27, "gamma": 88.8}, "sites": [["C", "2i", 0.0438, 0.0324, 0.2698], ["C", "2i", 0.1742, 0.6853, 0.1651], ["C", "2i", 0.2098, 0.7465, 0.0069], ["C", "2i", 0.2101, 0.5071, 0.1861], ["C", "2i", 0.2841, 1.002, 0.2248], ["C", "2i", 0.2594, 0.7198, 0.4247], ["C", "2i", 0.3966, 0.0883, 0.3102], ["C", "2i", 0.3714, 0.6736, 0.5149], ["H", "2i", 0.0195, 0.1602, 0.2537], ["H", "2i", 0.0317, 0.0087, 0.6164], ["H", "2i", 0.0113, 0.7117, 0.2286], ["H", "2i", 0.0385, 0.0249, 0.7928], ["H", "2i", 0.0993, 0.6848, 0.967], ["H", "2i", 0.1046, 0.4456, 0.1419], ["H", "2i", 0.1835, 0.8739, 0.9894], ["H", "2i", 0.1758, 0.4613, 0.2995], ["H", "2i", 0.3524, 0.0446, 0.1099], ["H", "2i", 0.3725, 0.722, 0.9431], ["H", "2i", 0.3301, 0.0511, 0.4257], ["H", "2i", 0.3748, 0.4792, 0.1289], ["H", "2i", 0.3723, 0.2157, 0.292], ["H", "2i", 0.4317, 0.9334, 0.7219], ["P", "2i", 0.3537, 0.7915, 0.2342], ["S", "2i", 0.3429, 0.2437, 0.8565], ["F", "2i", 0.0426, 0.7117, 0.4833], ["F", "2i", 0.2824, 0.6232, 0.6516], ["F", "2i", 0.4198, 0.3302, 0.52]], "relaxed_in": "r²SCAN+rVV10", "before_relaxation": {"source": "a measured one from the Crystallography Open Database", "space_group": "P-1", "cell": {"a": 6.653, "b": 8.881, "c": 9.771, "alpha": 82.31, "beta": 74.07, "gamma": 86.98}, "sites": [["C", "2i", 0.027, 0.0065, 0.2684], ["C", "2i", 0.1685, 0.6712, 0.1709], ["C", "2i", 0.1875, 0.721, 0.0135], ["C", "2i", 0.2124, 0.5018, 0.2002], ["C", "2i", 0.2615, 0.979, 0.2167], ["C", "2i", 0.2705, 0.7191, 0.4223], ["C", "2i", 0.381, 0.0687, 0.2897], ["C", "2i", 0.3878, 0.687, 0.5091], ["H", "2i", 0, 0.11, 0.254], ["H", "2i", 0.018, 0.034, 0.637], ["H", "2i", 0.041, 0.691, 0.222], ["H", "2i", 0.049, 0.048, 0.786], ["H", "2i", 0.097, 0.666, 0.985], ["H", "2i", 0.117, 0.449, 0.169], ["H", "2i", 0.159, 0.831, 0.995], ["H", "2i", 0.199, 0.467, 0.303], ["H", "2i", 0.308, 0.009, 0.118], ["H", "2i", 0.322, 0.704, 0.957], ["H", "2i", 0.341, 0.038, 0.392], ["H", "2i", 0.351, 0.482, 0.147], ["H", "2i", 0.352, 0.17, 0.264], ["H", "2i", 0.476, 0.946, 0.743], ["P", "2i", 0.3431, 0.7799, 0.2312], ["S", "2i", 0.3635, 0.2528, 0.8604], ["F", "2i", 0.0625, 0.707, 0.4844], ["F", "2i", 0.3158, 0.644, 0.6468], ["F", "2i", 0.409, 0.3097, 0.5262]]}}, "measured": ["Measured at 203 K: a = 6.653 Å, b = 8.881 Å, c = 9.771 Å, α = 82.31°, β = 74.07° and γ = 86.98° (New J.Chem.(Nouv.J.Chim.), 2004; COD 7050288). The relaxed volume is 6.0% smaller. In the measured cell, the relaxed fractional coordinates put the farthest atom 0.56 Å from its measured place. One C atom's nearest C in the measured crystal lies at 1.30 Å, and in the relaxed one those two lie 1.33 Å apart. Either the calculation or the measurement may be at fault, since published coordinates are often much less sure than the cell."], "notes_on_the_results": {"notes": ["DFT reaches this structure both by itself and after a learned potential has taken the relaxation's first steps. No distortion of lower symmetry was looked for, except any that an order of spins or orbitals brings, so the crystal may be unstable against one.", "Its volume ends 6% smaller than in the measured structure from which it began. The calculation leaves out thermal and zero-point expansion.", "The strongest bonds, judged by their lengths, form separate C₈H₁₄PSF₃ groups, and the shortest contact between those is H–H at 2.26 Å. Between atoms other than H it is C–F at 2.92 Å.", "The formation energy is relative to graphite, H₂ molecules, black P (measured enthalpies usually start from red P or else from white P, which lies higher), orthorhombic S₈ and F₂ molecules.", "No moments survive from a start with parallel spins.", "The band gap is indirect, from the zone-boundary point k = (0, 0, 0.5) to the zone-boundary point k = (0.5, 0, 0). The least direct gap lies at Γ. Here k is in the reciprocal axes of the conventional cell."]}, "run_times": {"relaxation_and_ground_state": ["The learned potential PET-MAD, first guess at the structure, which DFT may not use (54 atoms): 42 s on 4 vCPUs (AMD EPYC).", "r²SCAN+rVV10 single point, 2 runs (54 atoms, 24 k-points, spin-polarised): 13 to 15 s each on 16 vCPUs (AMD EPYC).", "r²SCAN+rVV10 relaxation, 6 runs (54 atoms): from 8 s (12 k-points, 2 steps) to 57 s (24 k-points, 15 steps) on 16 vCPUs (AMD EPYC), summing to 3.1 min.", "r²SCAN+rVV10 single point with band energies, 2 runs (54 atoms, 24 k-points): 17 s (bands at 30 k-points) and 27 s (bands at 86 k-points) on 16 vCPUs (AMD EPYC).", "Together these used 71 vCPU-minutes."]}}